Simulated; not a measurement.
{"formula": "LiF", "space_group": "Fm-3m", "property": "electronic permittivity and Born charges", "method": {"name": "HSE06 perturbation theory, with the ions held, on the structure from r²SCAN", "program": "dft", "known_error": "In our tests of HSE06 on 19 crystals without moments, the electronic permittivity was typically 2% from the measured one, and at worst 35% too low."}, "notes": ["The indices and the reflectance, at normal incidence, hold well below the gap and above the vibrations, and the polarisability is by Clausius and Mossotti's relation.", "The structure's stability wasn't tested in HSE06.", "The remaining notes are on the crystal's structure and ground state.", "The gap of a halide in r²SCAN is typically 25 to 35% too narrow, by our tests."], "caution": "The crystal's structure or ground state is in some doubt; see the notes after the results.", "values": {"electronic_permittivity": 1.97, "refractive_index": 1.4, "principal_refractive_indices": [1.403, 1.403, 1.403], "birefringence": 0.0, "reflectance_below_the_gap": 0.028, "electronic_polarisability_Å3_per_formula_unit": 0.92, "electronic_permittivity_tensor": [[1.97, 0, 0], [0, 1.97, 0], [0, 0, 1.97]], "born_charges_e": [{"site": "Li", "mean": 1.05}, {"site": "F", "mean": -1.05}]}, "measured": ["The measured electronic permittivity is 1.92 (quoted by Riemelmoser et al., Nature Communications, 2026).", "The measured refractive index is 1.391, for light of 589 nm (quoted by Swanson and Tatge, 1953).", "An index that is measured with visible or near-infrared light lies above its long-wavelength limit, and the more so the nearer the light is to the gap.", "Measured: electronic permittivity 1.92 (square of refractive index).", "Measured: refractive index 1.4 (at 1000 nm).", "Measured: refractive index 1.392 (single crystal, visible).", "Measured: refractive index 1.3832 (at 1500 nm, 296.75 K)."], "structure": {"cell": {"a": 3.99}, "sites": [["Li", "4a", 0, 0, 0], ["F", "4b", 0.5, 0.5, 0.5]], "relaxed_in": "r²SCAN", "starting_structure": "a measured one from the Crystallography Open Database"}, "ground_state": {"method": "r²SCAN", "program": "dft", "energy_above_hull_meV_per_atom": 0, "magnetic_order": "none"}, "notes_on_the_results": {"notes": ["The remaining notes are on the crystal's structure and ground state.", "Learned potentials relaxed some other structures of this formula and put them higher, and DFT didn't calculate them, so one may still be lower."]}, "run_times": {"this_property": ["HSE06 single point (2 atoms, 5×5×5 k-mesh): 5 s on 16 vCPUs (Intel Xeon).", "HSE06 DFPT permittivity and Born charges with their ground state (2 atoms, 5×5×5 k-mesh, further k-points of its own for the field's response): 7 s on 16 vCPUs (Intel Xeon).", "Together these used 3.2 vCPU-minutes."]}}